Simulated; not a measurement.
{"formula": "Sc2MgFe", "space_group": "P4/mmm", "property": "magnetic ground state among collinear orders", "method": {"name": "r²SCAN", "program": "dft", "known_error": "On metals of V to Ni other than oxides and halides in our tests, it told rightly whether a magnet has a net moment or is an antiferromagnet in 82 of 96, made strong magnets' net moments 14% too large on average, and gave moments to 13 of 22 that have no magnetic order. Its competing phases and elements may have used any of our builds. Put on one zero, their energies agreed within 0.13 meV per atom in nine of ten, but about one magnetic run in fifty ended in another state."}, "notes": ["The moments are spins alone, and a site's is that within a sphere whose radius is about 0.4 of its atom's shortest bond.", "Moments that are too large can reverse the polarisation's sign, as they do in iron.", "r²SCAN puts the magnetic metals Cr, Fe and Co too low in energy beside many of their compounds, so one that has been made can seem unstable, most of all where that element is among its competing phases.", "In our tests r²SCAN made most magnetic metals' net moments too large, a few by over half. A weak moment can be several times too large, and even a large one may not be real."], "caution": "Some of these results are doubtful; see the notes after them.", "structure": {"cell": {"a": 3.234, "c": 7.686}, "sites": [["Sc", "2g", 0, 0, 0.302], ["Mg", "1c", 0.5, 0.5, 0], ["Fe", "1d", 0.5, 0.5, 0.5]], "relaxed_in": "r²SCAN", "starting_structure": "a calculated one from the Alexandria database"}, "values": {"magnetic_order": "ferromagnetic", "kind_of_order_is_decided_in_this_method": true, "net_moment_μB_per_formula_unit": 0.95, "magnetisation_T": 0.14, "site_moments_μB": {"Sc": -0.32, "Fe": 2.2}, "spin_polarisation_at_fermi_level_percent": -17, "list_of_orders": [{"order": "parallel spins", "energy_meV_per_magnetic_atom": 0}, {"order": "spins opposed in none of the Fe–Fe pairs at 3.23 Å and all at 7.69 Å", "energy_meV_per_magnetic_atom": 13.0}, {"order": "spins opposed in all of the Fe–Fe pairs at 3.23 Å and none at 7.69 Å (1.0 μB on Fe)", "energy_meV_per_magnetic_atom": 87}, {"order": "spins opposed in half of the Fe–Fe pairs at 3.23 Å and all at 7.69 Å", "energy_meV_per_magnetic_atom": 90}]}, "ground_state": {"method": "r²SCAN", "program": "dft", "energy_above_hull_meV_per_atom": 48}, "notes_on_the_results": {"notes": ["By their coarse meshes of k-points, the list's energies can be several meV off.", "The polarisation is averaged over about 0.1 eV, and is negative since it favours the minority spin.", "The opposed moments on Sc are too small to count in the order's name, and over 0.5 μB they would make it ferrimagnetic.", "This is the lowest state found from 18 collinear starts. The list's distances and energies, per Fe, are from rougher runs with fewer k-points, on one structure close to the final one. With the two compared states relaxed and with the full k-points, the best other state lies 10.1 meV per Fe higher. The list leaves out further states, from +98 up."]}}